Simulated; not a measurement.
{"subject": "Diffusion of one Zn adatom on Cu(100)", "series": ["Adatoms on Cu(100), in which the adatom changes", "Zn adatoms on metals' fcc (100) faces, in which the substrate's metal changes"], "substrate": "The cell has Cu₈₀ and one adatom, in 10.07 × 10.07 Å at 90°, and is 22.6 Å high. It was cut from the fcc crystal (a = 3.561 Å in r²SCAN+rVV10), with close-packed rows along x, and its lowest 32 atoms are held. The clean slab was relaxed in each semilocal method, also from one random shake, which found nothing lower by over 0.02 eV. No other reconstruction was tried, whatever the real face does.", "method": {"r²SCAN+rVV10": "Plane-wave PAW in the DFT code, with a cutoff of 450 eV (the middle of a smooth one), 3 × 3 k-points centred on Γ, Gaussian smearing of 0.15 eV extrapolated to zero, and a dipole correction. Sites and saddles were run without spin, unless a test of each found a lower magnetic state. Each site and saddle is converged to 0.03 eV/Å on DFT's own forces, and each saddle's DFT curvature along its path is negative or nearly zero, unless a doubt says otherwise. Forces had an SCF tolerance of 1e-6 eV an atom, which is looser than the default. Each energy had the default, and the program's search for lower electronic states.", "PBEsol": "Converged in the same way at its own lattice constant (+0.1%), with a cutoff of 420 eV. Its points began at r²SCAN+rVV10's, and it had no search of its own for other sites or paths.", "RPBE": "Converged in the same way at its own lattice constant (+3.2%), with a cutoff of 420 eV. Its points began at r²SCAN+rVV10's, and it had no search of its own for other sites or paths.", "search": "The learned potential PET-MAD-S v1.6.0, corrected to this case's 15 r²SCAN+rVV10 points, proposed the structures. From 5 unlike places it found 1 site and traced 1 path between sites, and 2 exchanges with one surface atom, of which DFT followed the lowest if it came within about 0.6 eV of the hops. Every energy here is DFT's, but which sites a saddle joins, and the stability of each point in other directions, rest on that corrected potential.", "left_out": "The energies have no zero-point or thermal part, and no spin–orbit coupling. The cell is neutral, and the surface has no defects but those named."}, "known_errors": ["Against 87 measured barriers on flat faces, mostly of metals, r²SCAN+rVV10's median error is 26% (0.08 eV), more often too high than too low, which misses our mark of 20%. Between cases that share an adatom or a substrate and differ by over 0.1 eV, it has the right order in 169 of 186 pairs, with a mean error of 47% of the mean difference. The measurements have errors too, and those of different laboratories sometimes differ severalfold. On the 67 that all three have, the median errors are 25% in r²SCAN+rVV10, 26% in PBEsol and 19% in RPBE.", "Against 26 measured adsorption energies of metal atoms, nearly all on metals, r²SCAN+rVV10's median error is 26% (0.53 eV; always guessing the measured median gives 15%), and it binds too strongly in 21. That misses our mark of 10%.", "A harder search from other starts, begun on another potential, was made for 24 random cases of this sort. It changed none of 31 barriers by over 0.03 eV, and 2 more had a value in only one of the searches. Rearranged structures are only met by chance, and it met one over 0.1 eV below the usual search's lowest in 1 of those cases. In one its lowest site was 1.6 eV (20%) higher.", "In 15 random cases on flat metals, two more layers with a finer k-mesh and more vacuum changed barriers by a mean of 0.01 eV (2% of their mean size) and at most 0.03 eV, and adsorption energies by a mean of 0.04 eV (1% or less of their mean size) and at most 0.14 eV. In 1 case the larger cell gave no barrier. In one more the two cells' lowest sites were unlike structures, 2.8 eV apart.", "In 11 random cases on flat metals, a wider cell changed barriers by a mean of 0.01 eV (3% of their mean size) and at most 0.07 eV, and adsorption energies by a mean of 0.04 eV (1% of their mean size) and at most 0.11 eV. In one more the two cells' lowest sites were unlike structures, 1.1 eV apart."], "meanings": "An adsorption energy is from the clean slab and the free atom, and is negative where the atom binds. A barrier for hopping is the highest saddle on the lowest route that was found from the adatom's lowest site to a copy of it, less that site's energy. A structure counts as rearranged, and not as a site, if an atom of the slab has left its place, or if the adatom lies over 2 Å below where it would touch the slab from above (by covalent radii). In an exchange the adatom takes a surface atom's place, and that atom becomes the adatom. Its barrier also counts from the lowest site.", "energies_eV": {"barrier for hopping, in the easiest direction": {"r²SCAN+rVV10": 0.383, "PBEsol": 0.384, "RPBE": 0.238}, "barrier for exchange with a surface atom": {"r²SCAN+rVV10": 0.923, "PBEsol": 0.935, "RPBE": 0.765}, "adsorption energy": {"r²SCAN+rVV10": -1.72, "PBEsol": -1.629, "RPBE": -0.841}}, "agreement_between_methods": ["The barrier for hopping spans 0.146 eV among these 3 methods, or 44% of their mean size.", "The adsorption energy spans 0.879 eV among these 3 methods, or 63% of their mean size.", "Of the easiest hop and exchange, the easiest hop is lower in r²SCAN+rVV10, PBEsol and RPBE.", "They agree on the sign of each energy that more than one of them gives."], "rates_per_second": {"about": "At 25, 100, 250 and 400 °C, for crossing one copy of that saddle from the site that its barrier counts from, by transition-state theory with no tunnelling or recrossing. Every method takes r²SCAN+rVV10's prefactors, which treat the adatom alone, on a held slab, as a quantum harmonic oscillator. The prefactors haven't been checked against measurements, and an error of 0.1 eV in a barrier changes a rate 49-fold at 25 °C and 5.6-fold at 400 °C.", "hopping, in the easiest direction": {"prefactor": "3.8e12, 3.8e12, 3.7e12, 3.7e12 (from vibrations of 3.1, 3.1 and 4.3 THz at the site, and 2.5 and 4.5 THz across the saddle)", "r²SCAN+rVV10": "1.3e6, 2.5e7, 7.6e8, 5.1e9", "PBEsol": "1.2e6, 2.4e7, 7.5e8, 5.0e9", "RPBE": "3.6e8, 2.3e9, 1.9e10, 6.2e10", "fastest_over_slowest": "2.9e2, 94, 25, 12"}, "exchange with a surface atom": {"prefactor": "3.8e12, 3.8e12, 3.7e12, 3.7e12 (assumed to be that for hopping in the easiest direction, so these rates may be tenfold off or more)", "r²SCAN+rVV10": "9.4e-4, 1.3e0, 4.8e3, 4.6e5", "PBEsol": "5.9e-4, 8.8e-1, 3.7e3, 3.7e5", "RPBE": "4.4e-1, 1.7e2, 1.6e5, 7.0e6", "fastest_over_slowest": "7.5e2, 2.0e2, 43, 19"}}, "routes_in_r²SCAN+rVV10": {"barrier for hopping, in the easiest direction": "Routes of this height span the whole plane. On the corrected potential one of them has 1 move, of 2.5 Å, and advances by (0.0, 2.5) Å.", "barrier for exchange with a surface atom": "On the corrected potential the Cu atom that is pushed out ends 3.6 Å from where the adatom was."}, "sites_and_saddles_in_r²SCAN+rVV10": {"lowest site": {"place": "a fourfold hollow", "nearest_neighbours_A": "4 Cu at 2.45", "height_over_the_clean_slab's_outermost_atom_A": 1.69, "most_displaced_atom_of_the_slab": "Cu, by 0.05 Å", "adatom's_Bader_charge_e": 0.13, "adatom's_Hirshfeld_moment_muB": 0.0, "change_in_the_work_function_eV": -0.12, "atoms_around_the_adatom_A": "Zn 0.00 0.00 0.00; Cu -1.28 -1.28 -1.65; Cu 1.28 -1.28 -1.65; Cu -1.28 1.28 -1.65; Cu 1.28 1.28 -1.65; Cu 0.00 0.00 -3.45"}, "saddle of the hop": {"energy_over_the_lowest_site_eV": 0.383, "place": "a bridge", "nearest_neighbours_A": "2 Cu at 2.38", "height_over_the_clean_slab's_outermost_atom_A": 2.01, "most_displaced_atom_of_the_slab": "Cu, by 0.03 Å", "adatom's_Bader_charge_e": 0.13, "adatom's_Hirshfeld_moment_muB": 0.0, "change_in_the_work_function_eV": -0.2, "adatom's_rough_share_of_the_motion_along_the_path": 0.97, "atoms_around_the_adatom_A": "Zn 0.00 0.00 0.00; Cu -1.28 0.00 -2.00; Cu 1.28 0.00 -2.00; Cu -1.26 2.50 -1.98; Cu 1.26 2.50 -1.98; Cu -1.26 -2.50 -1.98; Cu 1.26 -2.50 -1.98; Cu 0.00 1.26 -3.76; Cu 0.00 -1.26 -3.76"}, "saddle of the exchange": {"energy_over_the_lowest_site_eV": 0.923, "nearest_neighbours_A": "1 Cu at 2.33, 2 Cu at 2.34, 1 Cu at 2.57", "height_over_the_clean_slab's_outermost_atom_A": 1.11, "most_displaced_atom_of_the_slab": "Cu, by 1.61 Å, with its neighbours 2 Cu at 2.29, 1 Zn at 2.33, 1 Cu at 2.49, 1 Cu at 2.73 Å", "adatom's_Bader_charge_e": 0.16, "adatom's_Hirshfeld_moment_muB": 0.0, "change_in_the_work_function_eV": 0.0, "adatom's_rough_share_of_the_motion_along_the_path": 0.39, "atoms_around_the_adatom_A": "Zn 0.00 0.00 0.00; Cu -1.65 -1.65 -0.05; Cu -0.90 1.85 -1.12; Cu 1.85 -0.90 -1.12; Cu 1.65 1.65 -1.07; Cu 0.42 0.42 -2.80; Cu -2.07 0.49 -2.84; Cu 0.49 -2.07 -2.84; Cu -0.68 -3.43 -1.13; Cu -3.43 -0.68 -1.13; Cu -1.99 -1.99 -2.74; Cu -3.37 1.78 -1.13; Cu 1.78 -3.37 -1.13; Cu 2.95 0.46 -2.86; Cu 0.46 2.95 -2.86"}, "end of the exchange": {"nearest_neighbours_A": "1 Cu at 2.41, 2 Cu at 2.51, 1 Cu at 2.53, 2 Cu at 2.58, 2 Cu at 2.59, 1 Cu at 2.65", "height_over_the_clean_slab's_outermost_atom_A": 0.14, "most_displaced_atom_of_the_slab": "Cu, by 2.45 Å, with its neighbours 1 Cu at 2.38, 2 Cu at 2.39, 1 Zn at 2.41 Å", "place": "in the place of the atom that it pushed out", "adatom's_Bader_charge_e": 0.22, "adatom's_Hirshfeld_moment_muB": 0.0, "change_in_the_work_function_eV": -0.16, "atoms_around_the_adatom_A": "Zn 0.00 0.00 0.00; Cu -1.35 -1.35 1.47; Cu 2.51 -0.04 -0.14; Cu -0.04 2.51 -0.14; Cu 1.21 1.21 -1.86; Cu 1.21 -1.30 -1.87; Cu -1.30 1.21 -1.87; Cu -2.58 -0.04 -0.10; Cu -0.04 -2.58 -0.10; Cu -1.31 -1.31 -1.90; Cu 2.47 2.47 -0.14; Cu 2.47 -2.56 -0.14; Cu -2.56 2.47 -0.14; Cu -0.04 -0.04 -3.66; Cu -2.59 -2.59 -0.12"}}, "clean_surface": {"work_function_eV": {"r²SCAN+rVV10": 4.6, "PBEsol": 4.63, "RPBE": 4.31}, "top_layer's_d_band_centre_from_the_Fermi_level_eV": {"r²SCAN+rVV10": {"Cu": -2.51}}}, "free_atom": {"moment_muB": {"r²SCAN+rVV10": 0.0, "PBEsol": 0.0, "RPBE": 0.0}}, "run_times": ["r²SCAN+rVV10 relaxation of a bulk metal in the DFT code (1 atoms): 8 s on 8 vCPUs (AMD EPYC).", "r²SCAN+rVV10 relaxation of a clean slab (80 atoms): 375 s on 16 vCPUs (AMD EPYC).", "search for sites and paths on the learned potential PET-MAD-S v1.6.0 (81 atoms): 252 s on 8 vCPUs (AMD EPYC).", "r²SCAN+rVV10 single points that steer the search in the DFT code, 3 runs (81 atoms): 52 to 272 s each on 16 vCPUs (Intel Xeon, Intel Xeon 6975P-C).", "search for sites and paths on the learned potential PET-MAD-S v1.6.0, corrected to the DFT points so far, 2 runs (81 atoms): 317 to 357 s each on 8 vCPUs (AMD EPYC).", "r²SCAN+rVV10 points that settle a minimum, and its search for lower states, in the DFT code, 2 runs (81 atoms): 344 to 525 s each on 16 vCPUs (AMD EPYC, Intel Xeon).", "r²SCAN+rVV10 points that settle a saddle, and its search for lower states, in the DFT code, 2 runs (81 atoms): 908 to 1,412 s each on 16 vCPUs (Intel Xeon).", "r²SCAN+rVV10 single point of a clean slab, with the search for lower states, in the DFT code (80 atoms): 395 s on 16 vCPUs (AMD EPYC).", "r²SCAN+rVV10 states of a free atom in the DFT code (1 atoms): 23 s on 8 vCPUs (AMD EPYC).", "r²SCAN+rVV10 single points for the adatom's vibrations in the DFT code, 2 runs (81 atoms): 337 to 403 s each on 16 vCPUs (Intel Xeon, Intel Xeon Platinum 8488C).", "PBEsol relaxation of a bulk metal in the DFT code (1 atoms): 7 s on 8 vCPUs (AMD EPYC).", "PBEsol relaxation of a clean slab, 2 runs (80 atoms): 21 to 191 s each on 16 vCPUs (AMD EPYC).", "PBEsol single point of a clean slab, with the search for lower states, in the DFT code (80 atoms): 195 s on 16 vCPUs (AMD EPYC).", "PBEsol states of a free atom in the DFT code (1 atoms): 11 s on 8 vCPUs (AMD EPYC).", "PBEsol points that settle a minimum, and its search for lower states, in the DFT code (81 atoms): 359 s on 16 vCPUs (Intel Xeon).", "PBEsol points that settle a saddle, and its search for lower states, in the DFT code, 2 runs (81 atoms): 386 to 416 s each on 16 vCPUs (AMD EPYC, Intel Xeon).", "RPBE relaxation of a bulk metal in the DFT code (1 atoms): 6 s on 8 vCPUs (AMD EPYC).", "RPBE relaxation of a clean slab, 2 runs (80 atoms): 19 to 221 s each on 16 vCPUs (AMD EPYC).", "RPBE single point of a clean slab, with the search for lower states, in the DFT code (80 atoms): 235 s on 16 vCPUs (AMD EPYC).", "RPBE states of a free atom in the DFT code (1 atoms): 7 s on 8 vCPUs (AMD EPYC).", "RPBE points that settle a minimum, and its search for lower states, in the DFT code (81 atoms): 307 s on 16 vCPUs (Intel Xeon).", "RPBE points that settle a saddle, and its search for lower states, in the DFT code, 2 runs (81 atoms): 362 to 449 s each on 16 vCPUs (AMD EPYC, Intel Xeon)."]}